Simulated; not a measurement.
{"formula": "Pd7ZnBi2As2", "space_group": "C2/m", "property": "plasma frequency and Fermi velocity", "method": {"name": "r²SCAN", "program": "The DFT code and BoltzTraP2 26.3.1", "known_error": "In our tests on 28 metals, its plasma frequencies missed the measured ones by 13% in the median and were mostly too high, most of all in the magnets Fe and FeSn, at 1.7 and 2.6 times the measured."}, "notes": ["BoltzTraP2 interpolated the bands from 5627 irreducible k-points. The sums over the Fermi surface are at 300 K, without spin–orbit coupling. The plasma frequency is Drude's, unscreened. All electrons are taken to have one mean free path λ, which isn't calculated. Correlations that make electrons heavier are left out."], "values": {"plasma_frequency_eV": 4.24, "rms_fermi_velocity_1e5_m_per_s": 5.58, "resistivity_times_mean_free_path_1e-16_ohm_m2": 16.3, "lowest_plasma_frequency_eV": 2.54, "highest_plasma_frequency_eV": 4.99, "resistivity_times_mean_free_path_along_best_axis_1e-16_ohm_m2": 12.0, "resistivity_times_mean_free_path_along_worst_axis_1e-16_ohm_m2": 38.2}, "structure": {"cell": {"a": 5.665, "b": 5.671, "c": 14.1, "beta": 96.75}, "sites": [["Pd", "2a", 0, 0, 0], ["Pd", "4i", 0.1286, 0, 0.4126], ["Pd", "8j", 0.21, 0.2501, 0.8659], ["Zn", "2b", 0, 0.5, 0], ["Bi", "4i", 0.3715, 0, 0.5992], ["As", "4i", 0.0698, 0, 0.2357]], "relaxed_in": "r²SCAN", "starting_structure": "a calculated one from the Alexandria database"}, "ground_state": {"method": "r²SCAN", "program": "dft", "energy_above_hull_meV_per_atom": 86, "magnetic_order": "none"}, "notes_on_the_results": {"notes": ["The plasma frequency is 4.99 eV along b, 4.76 at 5° from a and 2.54 at 5° from the normal to the ab plane, with a root mean square of 4.24. On their own k-mesh, these sums have 0.42 states per eV and atom at the Fermi level.", "The resistivity times λ is 12.0 × 10⁻¹⁶ Ω m² along b, 13.4 at 6° from a and 38.2 at 6° from the normal to the ab plane, with a harmonic mean of 16.3."]}, "run_times": {"this_property": ["r²SCAN single point with band energies, 17 runs (12 atoms, 196 k-points): from 13 s (bands at 113 k-points) to 70 s (bands at 320 k-points) on 16 vCPUs (Intel Xeon), summing to 13 min.", "BoltzTraP2, band interpolation and Boltzmann transport, 4 runs (12 atoms, 10 bands): from 4 s (113 irreducible k-points) to 21 s (1,944 irreducible k-points) on 4 vCPUs (AMD EPYC), summing to 38 s.", "BoltzTraP2, band interpolation and Boltzmann transport (12 atoms, 10 bands, 5,627 irreducible k-points): 2.7 min on 32 vCPUs (AMD EPYC).", "Together these used 4.8 vCPU-hours."]}}